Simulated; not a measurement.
{"formula": "CeMgPt", "space_group": "P-62m", "property": "phonon-limited electrical resistivity", "method": {"name": "An attempt at harmonic phonons and their coupling to each spin's electrons by linear response in PBEsol, without spin–orbit coupling", "program": "dft", "known_error": "It leaves out magnons and disorder of the spins, and in our tests it gave 0.24 to 0.79 times the measured resistivities of seven magnets that are ordered at 300 K, and Fe's current a polarisation of 21%, against 77% measured in a film (arXiv:2412.20531), but no crystal in those tests has f electrons among its bands."}, "notes": ["It's in PBEsol since we don't run r²SCAN's linear response on magnets.", "The remaining notes are on the crystal's structure and ground state.", "r²SCAN leaves the 4f electron of trivalent Ce at the Fermi level, which can make an insulator a metal. A partly filled 4f shell has several states in r²SCAN, and a calculation can end in one that is up to 0.1 eV per atom above the lowest.", "r²SCAN can give a metal moments that are too large, or that the real one lacks, and can choose the wrong order."], "caution": "Some of these results are doubtful; see the notes after them.", "structure": {"cell": {"a": 7.594, "c": 4.099}, "sites": [["Ce", "3f", 0.4158, 0, 0], ["Mg", "3g", 0.7637, 0, 0.5], ["Pt", "1a", 0, 0, 0], ["Pt", "2d", "1/3", "2/3", 0.5]], "relaxed_in": "r²SCAN", "starting_structure": "a measured one from the Crystallography Open Database"}, "values": {"resistivity_300K_microohm_cm": null}, "ground_state": {"method": "r²SCAN", "program": "dft", "energy_above_hull_meV_per_atom": 0, "magnetic_order": "ferromagnetic", "kind_of_order_is_decided_in_this_method": false}, "notes_on_the_results": {"notes": ["No value is given. PBEsol loses or turns 56% of its moments, so the response would be of another state than the ground state's. Either state may be the real one. PBEsol treats the f electrons of Ce as ordinary band electrons, which is wrong where they are nearly localised.", "Its moments change by 36% with the smearing and k-points of the linear response, so they are too fragile for it.", "The run wasn't on the structure given, but on the one to which it relaxes again in PBEsol.", "The remaining notes are on the crystal's structure and ground state.", "The magnetic order is undecided, since the lowest states are too close to rank with confidence."]}, "run_times": {"this_property": ["PBEsol single point (18 atoms, 24 k-points, spin-polarised): 21 s on 4 vCPUs (Intel Xeon).", "PBEsol relaxation, 2 runs (18 atoms, spin-polarised): 31 s (224 k-points, 2 steps) and 45 s (100 k-points, 7 steps) on 16 vCPUs (AMD EPYC).", "PBEsol DFPT electron–phonon coupling with its ground state and Boltzmann resistivity, with its SCF unconverged (18 atoms, 162 k-points, 6-point q-mesh, spin-polarised): 7.5 h on 60 vCPUs (AMD EPYC).", "Together these used 448 vCPU-hours."]}}